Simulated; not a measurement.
{"formula": "TbCu(SO4)(OH)3", "space_group": "Pnma", "property": "lattice thermal conductivity", "of": {"temperature_K": 600}, "method": {"name": "the phonons' Boltzmann equation with three-phonon, four-phonon and isotope scattering but none by spins, and wave-like tunnelling between branches, on forces from r²SCAN", "program": "Our DFT code, phono3py 4.13 and FourPhonon 1.3, with our own scripts for the force constants", "known_error": "In our tests near 300 K, some in PBEsol, crystals that were too anharmonic for this method or had imaginary modes came out at 0.3 to 4 times the measured value."}, "notes": ["The forces are those of the ferromagnetic state that was calculated, at 0 K. Heat that the spins carry is left out, and so is their scattering of phonons. That scattering would lower the lattice's part, above all where the spins are disordered. In our test at 300 K, MnF₂, MnO and MnTe, and NiO and Fe₂O₃ with a U, came out at 0.7 to 1.4 times their measured conductivities, but Cr₂O₃ at 3.4 times.", "An element's sites are numbered in the order in which the structure lists them.", "Wavevectors q are in the reciprocal axes of the conventional cell.", "Our tests of these vibrations against measurement had no crystal with a partly filled 4f shell in the core.", "The remaining notes are on the crystal's structure and ground state.", "Tb is calculated as trivalent, with its 4f electrons held in the core, so their moment and levels are left out. Its PAW file is pslibrary's, regenerated with an added f projector that was set by agreement with VASP.", "Tb's filled 4f level can really lie above the anions' bands, and narrow the gap greatly.", "r²SCAN can choose the wrong magnetic order, or give one to a crystal that really has none."], "caution": "Some of these results are doubtful; see the notes after them.", "structure": {"cell": {"a": 14.09, "b": 6.174, "c": 6.322}, "sites": [["Tb", "4c", 0.081, 0.25, 0.4356], ["Cu", "4a", 0, 0, 0], ["H", "4c", 0.1325, 0.25, -0.0414], ["H", "8d", 0.1012, 0.5719, 0.719], ["S", "4c", 0.3064, 0.25, 0.7312], ["O", "4c", 0.0801, 0.25, 0.0591], ["O", "4c", 0.2021, 0.25, 0.6988], ["O", "4c", 0.3575, 0.25, 0.5284], ["O", "8d", 0.0383, 0.512, 0.6999], ["O", "8d", 0.169, 0.5556, 0.3569]], "relaxed_in": "r²SCAN", "starting_structure": "a measured one from the Crystallography Open Database"}, "values": {"conductivity_W_per_m_K": null}, "ground_state": {"method": "r²SCAN", "program": "our DFT code", "energy_above_hull_meV_per_atom": 2, "magnetic_order_without_4f_moments": "ferromagnetic", "kind_of_order_is_decided_in_this_method": false}, "notes_on_the_results": {"notes": ["The conductivity isn't settled, since the calculation gives its phonons a mean width of 27.9% of their frequencies, counting none as over 100%, which is too wide for the method, whose limit is 8%. That width may be the method's error, since the crystal has stiff bonds, with phonons up to 3734 cm⁻¹, and where such bonds swing, as in a molecular ion, this method can overstate four-phonon scattering. Without four-phonon scattering, whose calculated rates are unsure once they are so high, the mean width would be 4.1%. The fitted force constants give no imaginary phonon.", "The solution itself came to 1.21 W/(m K), as a mean over directions. That and the figures below may be far off, and count as no values. In our tests, crystals that were too anharmonic mostly came out at 0.4 to 0.9 times their measured conductivities, but CuI at 4 times. The force constants were fitted to the forces in 36 randomly displaced supercells, with Born charges found by perturbation theory in our DFT code with PBEsol+U, on the crystal as relaxed in that, with a U of 7 eV on Cu.", "By direction, the solution came to 1.39 W/(m K) along a, 1.16 along b and 1.08 along c.", "The heat capacity is 3.14 MJ/(m³ K). In displacements as large as classical thermal motion's, the cubic forces are 23% of the harmonic ones. The strongest bonds set that figure, which says little of a loosely held atom. Over all the modes, most of which carry little heat, the phonons' widths are on average 27.9% of their frequencies, and would be 4.1% without four-phonon scattering. Four-phonon collisions make 48% of the scattering of those that carry the heat.", "Half of the heat is carried by phonons below 55 cm⁻¹, and nine tenths below 372, in a spectrum that reaches 3734 and whose widest gap runs from 1212 to 3542. Half is carried by free paths of over 2.5 nm, in modes that hold 0.34% of the heat capacity. Half is carried by phonons that are faster than 2.4 km/s, and half by those that live longer than 0.81 ps. These medians follow whichever modes still carry the heat, so more scattering can raise them.", "By frequency, in steps of 50 cm⁻¹ from zero, the shares of the heat are 45, 21, 5, 8, 3, 2, 4, 2, 2 and 3%, with 4% above 500. By branch, counted from the lowest at each wavevector, the first 6 carry 13, 31, 2, 4, 8 and 1%, and the other 150 together 41%.", "These are the 8 modes with the largest shares of the heat on this mesh of 75 wavevectors, each with its number of equivalent wavevectors, its frequency, speed and lifetime, and their joint share: branch 2 at q = (0, 0, 1/5), ×2, 31 cm⁻¹, 2.8 km/s, 7.8 ps, 11.2%; branch 5 at q = (0, 0, 1/5), ×2, 55 cm⁻¹, 4.1 km/s, 2.0 ps, 6.3%; branch 2 at q = (0, 1/5, 0), ×2, 33 cm⁻¹, 3.0 km/s, 3.5 ps, 6.0%; branch 2 at q = (0, 1/5, 1/5), ×4, 46 cm⁻¹, 2.6 km/s, 2.8 ps, 5.8%; branch 1 at q = (0, 1/5, 0), ×2, 30 cm⁻¹, 2.8 km/s, 3.9 ps, 5.8%; branch 2 at q = (1/3, 0, 0), ×2, 23 cm⁻¹, 2.8 km/s, 3.4 ps, 3.5%; branch 1 at q = (1/3, 1/5, 0), ×4, 36 cm⁻¹, 2.2 km/s, 2.3 ps, 3.3%; branch 4 at q = (1/3, 0, 0), ×2, 40 cm⁻¹, 4.6 km/s, 0.77 ps, 2.1%. The modes nearest Γ also stand for the longer waves that the mesh misses, so their shares, and those of the lowest frequencies, depend on the mesh. The four-phonon rates are sampled at random, so the lifetime and share of a mode that is scattered mostly that way can be far off.", "It would be 44% higher without four-phonon scattering, the same with one isotope of each element, and the same by relaxation times, which treat every collision as resisting the flow. Tunnelling between modes gives 81% of it, or 0.98 W/(m K), which is left out of the shares of the heat above. Our own correction for the longest sound waves, which phono3py's mesh samples poorly, gives 4% of the conductivity. In grains of 100 nm, whose walls scatter every phonon, it is 1.20 W/(m K), or 99% as much. That includes 0.98 W/(m K) of tunnelling, which was calculated again with the walls' scattering added to the modes' widths. Of the heat in those grains, tunnelling aside, half is carried below 55 cm⁻¹ and nine tenths below 389, and the lowest three branches carry 44%. With tunnelling, the conductivity within such a grain is 1.39 W/(m K) along a, 1.14 along b and 1.06 along c. Tunnelling isn't calculated again for the mean values without four-phonon scattering and with one isotope of each element, but is held at 0.98 W/(m K).", "By the fitted force constants, the lowest optical mode at Γ is 33 cm⁻¹, with 68% of its kinetic energy on O (53% on O5), 16% on Tb and 10% on Cu; and the lowest mode of the waves that double the cell, at q = (1/2, 0, 0), is 29 cm⁻¹, moving the atoms mostly along b, with 40% of its kinetic energy on Tb, 32% on O (14% on O5) and 20% on Cu. Under 40 cm⁻¹ the fit can be off by tens of cm⁻¹, and can hide a weak instability. A mode can be low because its atoms are heavy, so these shares needn't show which atom is held most loosely.", "At 600 K its phonons are strongly damped. Heat then also shifts their frequencies, which is left out, and can change the value by a third or more. The widths and the four-phonon share may be too high, and the conductivity too low, since the crystal has stiff bonds, with phonons up to 3734 cm⁻¹, and where such bonds swing, as in a molecular ion, this method can overstate four-phonon scattering. The 4f levels of Tb, which scatter phonons and hold heat in a real crystal, are left out. Hydrogen's zero-point motion is large, and its effect on the force constants is left out. In our test, r²SCAN gave LiH 1.5 times its measured conductivity, and NaH 3 times a pressed pellet's.", "A separate calculation of its harmonic spectrum, by frozen waves, found no imaginary mode at its own wavevectors.", "The remaining notes are on the crystal's structure and ground state.", "The magnetic order is undecided, since the lowest states are too close to rank with confidence.", "Without a U, the gap in r²SCAN of a compound with moments on an open d shell can be several times too narrow."]}, "run_times": {"this_property": ["Drawing of randomly displaced supercells: 5 s on 4 vCPUs (Intel Xeon).", "Our DFT code, r²SCAN single point, 40 runs (spin-polarised): from 52 s (208 atoms, 2 k-points) to 6.1 min (260 atoms, 2×2×2 k-mesh) on 16 vCPUs, summing to 96 min.", "Our DFT code, PBEsol+U single point, 2 runs (52 atoms, 18 k-points, spin-polarised): 39 s to 2.5 min each on 4 vCPUs.", "Our DFT code, PBEsol+U single point (52 atoms, 72 k-points, spin-polarised): 78 s on 16 vCPUs (Intel Xeon).", "Our DFT code, PBEsol+U search for the lowest filling of the orbitals (52 atoms, 9 k-points, spin-polarised, light settings): 2.4 min on 4 vCPUs (Intel Xeon).", "Our DFT code, PBEsol+U relaxation (52 atoms, 18 k-points, spin-polarised, 9 steps): 6.0 min on 16 vCPUs (Intel Xeon).", "Our DFT code, PBEsol+U single point with band energies, 3 runs (52 atoms, 72 k-points, spin-polarised): from 80 s (bands at 49 k-points) to 2.6 min (bands at 16 k-points) on 16 vCPUs, summing to 6.2 min.", "Our DFT code, PBEsol+U DFPT permittivity and Born charges with their ground state (52 atoms, 36 k-points, 144-point k-mesh for the field's response in a reduced basis, spin-polarised): 11 min on 32 vCPUs (Intel Xeon).", "phono3py and FourPhonon, phonon Boltzmann transport with three-phonon scattering and randomly sampled four-phonon processes, after a fit of force constants to given forces (52 atoms, 75 three-phonon q-points): 8.6 min on 16 vCPUs (Intel Xeon).", "Together these used 38 vCPU-hours."]}}